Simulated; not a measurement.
{"formula": "ZrO2", "space_group": "P2_1/c", "property": "point defect", "of": {"defect": "C on O's site", "site": ["O", "4e", 0.4313, 0.1674, 0.6551]}, "method": {"name": "r²SCAN supercell at one k-point, searched from several starting structures in PBEsol, relaxed in VASP, given its energies by single points in our DFT code, corrected for its size, and set against HSE06's band edges, with VASP's changes of energy in a larger supercell of 144 atoms", "program": "VASP 6.6.1 for the supercells' structures, with our DFT code for their energies, our DFT code for the band edges and the permittivity, and pydefect 0.10.1 for the correction", "known_error": "Twenty-four acceptors' levels were 0.26 eV from measured ones on average, and mostly too deep; formation energies were 0.5 eV off for Schottky and Frenkel pairs, nearly all in halides, and a like calculation of neutral oxygen vacancies was 0.8 eV off; those tests had no larger supercell, with which 21 acceptors' error fell from 0.22 to 0.16 eV. All those tests but the oxygen vacancies' had VASP's energies for the supercells, and not our DFT code's. The cells weren't relaxed again in our DFT code, which would usually change the energies only slightly. A capture's relaxation and emission peak are more sensitive to that."}, "notes": ["The remaining notes are on the crystal's structure and ground state.", "The gap in r²SCAN is typically 20 to 30% too narrow, by our tests."], "caution": "Some of these results are doubtful; see the notes after them.", "structure": {"cell": {"a": 5.154, "b": 5.225, "c": 5.332, "beta": 99.41}, "sites": [["Zr", "4e", 0.2239, 0.0422, 0.2903], ["O", "4e", 0.0503, 0.7427, 0.5222], ["O", "4e", 0.4313, 0.1674, 0.6551]], "relaxed_in": "r²SCAN", "starting_structure": "a measured one from the Crystallography Open Database"}, "values": {"host_band_gap_eV": 5.21, "stable_charges": [4, 3, 1, -1, -2], "further_charges_may_be_stable": true, "transition_levels": [{"charges": "+4/+3", "above_valence_band_eV": 2.48, "below_conduction_band_eV": 2.72}, {"charges": "+3/+1", "above_valence_band_eV": 3.0, "below_conduction_band_eV": 2.21}, {"charges": "+1/-1", "above_valence_band_eV": 3.08, "below_conduction_band_eV": 2.12}, {"charges": "-1/-2", "above_valence_band_eV": 3.32, "below_conduction_band_eV": 1.89}], "formation_energy_with_fermi_level_at_valence_band_top_eV": {"+4": -6.99, "+3": -4.5, "+2": -1.44, "+1": 1.5, "0": 4.68, "-1": 7.67, "-2": 10.98}, "formation_energy_with_fermi_level_in_mid_gap_eV": 3.31, "growth_for_these_energies": {"favours_the_defect": "most", "chemical_potentials_from_elements_at_0_K_eV": {"C": 0.0, "O": -4.61}, "in_equilibrium_with": ["elemental C", "solid ZrC from the Materials Project"]}, "unpaired_electrons": {"+4": 0, "+3": 1, "+1": 1, "-1": 1, "-2": 0}, "capture_of_a_carrier": {"charge_before": 4, "captures": "electron", "zero_phonon_line_eV": 2.72, "relaxation_energy_eV": 1.09, "mean_phonon_energy_meV": 90, "huang_rhys_factor": 12.0, "classical_barrier_to_nonradiative_capture_eV": 0.61, "emission_peak_if_radiative_eV": 1.64, "emission_width_at_300_K_eV": 0.76}}, "ground_state": {"method": "r²SCAN", "program": "our DFT code", "energy_above_hull_meV_per_atom": 0, "magnetic_order": "none"}, "notes_on_the_results": {"notes": ["Charges from +4 to −2 were calculated, in a supercell of 72 atoms whose images lie 9.6 Å apart. There, at one mean-value k-point, away from Γ, VASP relaxed 104 defect structures with PBEsol, and then, with r²SCAN, the best at each charge that the defect held. A relaxation stops, often at its first step in the second functional, once it is predicted to gain under 4 meV more in the first or 8 meV in the second, and that gain is counted. One that runs out of steps may have up to 50 meV left. The size correction (after Kumagai and Oba) uses a static permittivity of 17 to 23 by axis. Each of two sites of O had its own search through the charges. The numbers here are for the site O2, on which the defect costs least in r²SCAN, to within 0.05 eV, at a charge of +3.", "Aligned by the mean electrostatic potential, HSE06's valence-band top lies 0.70 eV below r²SCAN's, and its conduction-band bottom 0.36 eV above r²SCAN's, whose gap is 4.15 eV with the supercell's settings. Unless it is said below, a deep level stays put while those edges move, so its depth changes by that edge's shift.", "The formation energies and levels are from single points in our DFT code with r²SCAN, at the same k-point, on the structures that VASP relaxed: the perfect cell's and the defect's at charges of +4, +3, +2, +1, 0, −1 and −2. The elements' energies are our DFT code's too, as the chemical potentials are. The structures, the spins, the orbitals that decide which states count, the changes in the larger supercell and the relaxation that follows a capture are VASP's. So are r²SCAN's own gap and band edges above. Any other structure's energy is VASP's, plus the two codes' difference at the nearest of those charges.", "With r²SCAN, VASP also relaxed the states that are stable or nearly so in a larger supercell, of 144 atoms whose images lie 12.5 Å apart, and corrected them likewise. That changed their energies by +0.06 eV at +4, +0.04 eV at +3, +0.03 eV at +2, +0.05 eV at +1, +0.07 eV at 0, +0.01 eV at −1 and −0.01 eV at −2. The results include those changes, while the structures, the relaxation that follows a capture and any other state's energy are the first cell's. Counting from the valence-band top, the first cell alone gave (+4/+3) at 2.50 eV; (+3/+1) at 3.00 eV; (+1/−1) at 3.11 eV; (−1/−2) at 3.33 eV.", "The level (+3/+1) takes more than one electron at once, but there the charge +2 lies 0.06 eV higher, so near that a negative U isn't shown. The level (+1/−1) takes more than one electron at once, but there the charge 0 lies 0.10 eV higher, so near that a negative U isn't shown.", "At a charge of −2, it has 3 Zr at 2.02 to 2.09 Å, where O had 3 Zr at 2.05 to 2.16 Å. At a charge of −1, with one unpaired electron and 59% of the atoms' spin on one C, it has 3 Zr at 2.10 to 2.21 Å, where O had 3 Zr at 2.05 to 2.16 Å. At a charge of +1, with one unpaired electron and 53% of the atoms' spin on one C, it has 1 O at 1.40 Å and 2 Zr at 2.24 to 2.32 Å, where O had 3 Zr at 2.05 to 2.16 Å, and lies 1.1 Å off the site. At a charge of +3, with one unpaired electron and 43% of the atoms' spin on one C, it has 2 O at 1.39 Å, where O had 3 Zr at 2.05 to 2.16 Å, and lies 1.1 Å off the site, and 2 O atoms have moved 0.8 to 1.0 Å towards the defect's site. At a charge of +4, it has 2 O at 1.30 Å, where O had 3 Zr at 2.05 to 2.16 Å, and lies 1.2 Å off the site, and 2 O atoms have moved 0.8 to 1.0 Å towards the defect's site.", "At a charge of +4 the defect can capture an electron from the conduction-band bottom, which frees 2.72 eV. The atoms then move, by 2.3 amu^½ Å in mass-weighted distance, and give 1.09 eV to phonons, so the emission peaks at 1.64 eV. Of that relaxation, 0.32 eV is the correction for the cell's size, mostly for the ions' polarisation beyond it. The motion and its forces are only those within the cell. By the forces that set off that motion, the phonons' mean energy is 90 meV, and so the Huang–Rhys factor is 12. That makes the band 0.74 eV wide at half its height in the cold, and 0.76 eV at 300 K. The two states' parabolas cross 0.61 eV up, which is the classical barrier to capture without light. Any error in HSE06's gap passes into these energies. Stiff modes rule the phonons' mean energy, so the Huang–Rhys factor is a lower bound. In our tests in GaN, this method's emission peaks were 0.15 to 0.9 eV too low.", "The levels on the other site are only for information, and are from r²SCAN's energies in the first supercell, counted from HSE06's valence-band top. On O1 it costs 0.65 eV more in mid-gap, and has (+4/+1) at 2.71 eV; (+1/−2) at 2.82 eV.", "O₂ is taken as no richer than at 1000 K and 1 bar, and all else is at 0 K. With the Fermi level less than 1.75 eV above the valence-band top its energy is below zero, so it would form until it had pushed the Fermi level back.", "The size correction reaches 1.6 eV in the first supercell, so the energy at a charge of +4 is less sure. No charge more positive than +4 was calculated, though it may reach one, so a level may be missing, and the formation energy too high. Only the nearest neighbours are listed, so longer bonds may be left out. An element's sites are numbered in the order in which the structure lists them. HSE06 often makes so wide a gap too narrow, by a few tenths of an eV or, in the widest, by over 2 eV, so levels may lie further from one edge or both than is given, and one just inside the true gap may be missed. The edges' error also passes into the formation energies of charged states, and of those with a shallow or localised carrier."]}, "run_times": {"this_property": ["Our DFT code, r²SCAN single point, 9 runs: from 8 s (12 atoms, 72 k-points) to 1.7 min (72 atoms, 1 k-point, spin-polarised, charged cell) on 4 vCPUs, summing to 8.4 min.", "Our DFT code, HSE06 single point with band energies (12 atoms, 40 k-points, bands at 5 k-points): 29 s on 16 vCPUs (AMD EPYC).", "Our DFT code, r²SCAN single point with band energies (12 atoms, 126 k-points, bands at 4 k-points): 7 s on 4 vCPUs (AMD EPYC).", "Our DFT code, r²SCAN DFPT Γ-point phonons, permittivity and Born charges with their ground state (12 atoms, 72 k-points, further k-points of its own for the field's response): 28 s on 16 vCPUs (Intel Xeon).", "pydefect, finite-size charge corrections, 98 runs: 1 to 3 s each on 4 vCPUs, summing to 3.5 min.", "Its runs, timed or not, include those on the perfect crystal, and any on an element, but not those behind its hull of competing phases."]}}